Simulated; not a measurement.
{"formula": "La2FeAlO6", "space_group": "R-3", "property": "surface energy and band edges", "of": {"face": "(1 0 -1 1)", "termination": "O, with half a plane of Al at 0.84 Å and LaO at 1.94 Å beneath it as cut"}, "method": {"name": "r²SCAN+U (U = 2.5 eV on Fe) on a slab, with HSE06 for the band edges that are marked so", "program": "dft", "known_error": "Magnets with a gap are untested, and on ten faces of other crystals ionisation energies were on average 0.8 eV too low in r²SCAN and 0.4 eV off in HSE06, and up to 1.7 and 1.1 too low. No slab in those tests had a U."}, "notes": ["The slab was started in the crystal's magnetic order, and no other was tried at the face.", "The band edges are the crystal's own, and leave out the face's states in the gap.", "The moments are sizes, for each element's outermost atoms, however deep those lie. Each is within a sphere whose radius is about 0.4 of its atom's shortest bond, so a change in that bond at the face changes the value by that alone.", "The cut isn't flat, but goes round some atoms.", "The cut breaks 38.7 La–O (2.73 to 3.05 Å), 11.6 Al–O (1.91 Å) and 7.7 Fe–O (2.01 Å) bonds per nm², for the two new faces together.", "With a U, the d or f electrons at a face may have several states, and no other was sought.", "The slab is bare and stoichiometric. A learned potential (PET-OMat) chose its cut and starting positions, from which r²SCAN+U relaxed it, with its middle held. A reconstruction may have been missed.", "The remaining notes are on the crystal's structure and ground state.", "In our tests on oxides, the gap in r²SCAN with a U missed measured ones by 0.5 eV on average, and was about as often too wide as too narrow.", "r²SCAN+U can choose the wrong magnetic order, or give one to a crystal that really has none."], "caution": "Some of these results are doubtful; see the notes after them.", "structure": {"cell": {"a": 5.491, "c": 13.294}, "sites": [["La", "6c", 0, 0, 0.2504], ["Fe", "3a", 0, 0, 0], ["Al", "3b", 0, 0, 0.5], ["O", "18f", 0.01, 0.4496, 0.2481]], "relaxed_in": "r²SCAN+U (U = 2.5 eV on Fe)", "starting_structure": "a calculated one, made by putting other elements into a structure from the Materials Project or the Crystallography Open Database and relaxing it with the learned potential PET-OMat", "slab": {"atoms": 100, "thickness_A": 22.4, "surface_cell": {"a": 5.49, "b": 9.41, "gamma": 90.0}}}, "values": {"surface_energy_J_per_m2": 1.76, "ionisation_energy_eV": 6.31, "electron_affinity_eV": 3.64, "ionisation_energy_hse06_eV": 7.03, "electron_affinity_hse06_eV": 3.31, "gap_at_face_eV": 2.26, "filled_surface_states_above_valence_top_eV": 0.41, "tensile_surface_stress_averaged_over_directions_N_per_m": -0.2, "outer_atoms_move_out_from_slab_middle_A": {"O": {"least": -1.39, "greatest": -0.13}}, "moment_within_spheres_of_topmost_atoms_μB": {"Fe": 3.84}, "their_moment_within_spheres_in_the_crystal_μB": {"Fe": 4.0}}, "ground_state": {"method": "r²SCAN+U", "program": "dft", "energy_above_hull_meV_per_atom": 21, "magnetic_order": "antiferromagnetic"}, "notes_on_the_results": {"notes": ["Relaxing forms new Al–O bonds of 1.78 Å in place of severed ones.", "It moves O atoms by up to 3.2 Å, so the values are of a face that has rearranged, and may no longer end as it was cut."]}, "run_times": {"this_property": ["The learned potential PET-OMat, first guess at the structure, which DFT may not use (20 atoms): 8 s on 4 vCPUs (Intel Xeon).", "The learned potential PET-OMat, screening and relaxations of candidate slabs, 4 runs: from 1.9 min (at most 96 atoms, 1 face) to 11 min (at most 200 atoms, 7 faces) on 16 vCPUs (AMD EPYC), summing to 19 min.", "r²SCAN+U relaxation in a fixed cell, 6 runs (spin-polarised, cell with vacuum): from 43 s (40 atoms, 9 k-points, 7 steps) to 5.3 min (100 atoms, 6 k-points, 8 steps) on 16 vCPUs, summing to 16 min.", "r²SCAN+U single point, 12 runs (spin-polarised): from 9 s (20 atoms, 60 k-points) to 4.2 min (100 atoms, 12 k-points, cell with vacuum) on 16 vCPUs, summing to 11 min.", "r²SCAN+U single point with band energies, 4 runs (spin-polarised): from 17 s (20 atoms, 32 k-points, bands at 1 k-point) to 5.0 min (100 atoms, 12 k-points, bands at 22 k-points, cell with vacuum) on 16 vCPUs, summing to 11 min.", "HSE06 single point with band energies (20 atoms, 32 k-points, bands at 1 k-point, spin-polarised): 51 s on 16 vCPUs (AMD EPYC).", "HSE06 single point, 3 runs (6 k-points, spin-polarised, cell with vacuum): from 66 s (40 atoms) to 7.5 min (60 atoms) on 16 vCPUs, summing to 11 min.", "Together these used 18 vCPU-hours.", "These runs were for 3 cuts of its faces together."]}}